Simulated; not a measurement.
{"formula": "BaCaAu2", "space_group": "P4/mmm", "property": "relaxed structure and formation energy", "method": {"name": "r²SCAN", "program": "dft", "known_error": "On alloys and other crystals with few anions or none in our tests, it missed measured formation enthalpies by 0.05 eV per atom and volumes by 1.5% on average. Its competing phases and elements may have used any of our builds. Put on one zero, their energies agreed within 0.13 meV per atom in nine of ten, but about one magnetic run in fifty ended in another state."}, "notes": ["A learned potential took the relaxation's first steps, and DFT finished it. No distortion of lower symmetry was looked for, except any that an order of spins or orbitals brings, so the crystal may be unstable against one.", "The values with spin–orbit coupling rest on a further run, with no atom moved. All the others leave it out.", "The hull is built from a list of measured and predicted phases of these elements, in the same method. Most of those were relaxed by a learned potential and then loosely by DFT, which in a few left the potential's cell as it was.", "In our tests the cohesive energies of 22 transition metals missed by 0.4 eV per atom on average, and a compound carries its elements' errors in proportion.", "The states at the Fermi level are averaged over about 0.1 eV.", "The formation energy is relative to bcc Ba, fcc Ca and fcc Au.", "Our list of phases has no other structure of this formula, so none was compared."], "values": {"formation_energy_eV_per_atom": -0.776, "energy_above_hull_meV_per_atom": 45, "cohesive_energy_eV_per_atom": 3.52, "band_gap_eV": 0.0, "states_at_fermi_level_per_eV_per_atom": 0.65, "unenhanced_sommerfeld_coefficient_mJ_per_K2_per_mol_of_atoms": 1.53, "density_g_per_cm3": 8.65, "volume_Å3_per_atom": 27.41, "magnetic_order": "none", "formation_energy_with_spin_orbit_eV_per_atom": -0.772, "band_gap_with_spin_orbit_eV": 0.0, "states_at_fermi_level_with_spin_orbit_per_eV_per_atom": 0.64, "dimensions_of_bonding": 3, "is_polar": false, "nearest_neighbours_Å": {"Au–Au": 3.1, "Ca–Au": 3.12, "Ba–Au": 3.49}, "neighbours": {"Ba": "8 Au at 3.49 Å, 2 Ca at 3.75 Å and 4 Ba at 3.82 Å", "Ca": "8 Au at 3.12 Å and 2 Ba at 3.75 Å", "Au": "1 Au at 3.10 Å, 4 Ca at 3.12 Å and 4 Ba at 3.49 Å"}, "shortest_distances_of_other_pairs_Å": {"Ca–Ca": 3.82}, "lowest_mixture_of_other_formulas": [{"formula": "BaAu", "space_group": "Pnma", "share_of_atoms": 0.5, "formation_energy_eV_per_atom": -0.789, "structure_is_from": "the Materials Project"}, {"formula": "CaAu", "space_group": "P2_1/m", "share_of_atoms": 0.5, "formation_energy_eV_per_atom": -0.853, "structure_is_by_analogy": true}], "energy_above_that_mixture_meV_per_atom": 45}, "structure": {"cell": {"a": 3.824, "c": 7.498}, "sites": [["Ba", "1a", 0, 0, 0], ["Ca", "1b", 0, 0, 0.5], ["Au", "2h", 0.5, 0.5, 0.2934]], "relaxed_in": "r²SCAN", "before_relaxation": {"source": "a calculated one from the Alexandria database", "space_group": "P4/mmm", "cell": {"a": 3.87, "c": 7.543}, "sites": [["Ba", "1a", 0, 0, 0], ["Ca", "1b", 0, 0, 0.5], ["Au", "2h", 0.5, 0.5, 0.2925]]}}, "notes_on_the_results": {"notes": ["No lower state came from starting with parallel spins."]}, "run_times": {"relaxation_and_ground_state": ["The learned potential PET-MAD, first guess at the structure, which DFT may not use (4 atoms): 11 s on 4 vCPUs (AMD EPYC).", "r²SCAN single point, 4 runs (4 atoms): from 6 s (294 k-points, light settings) to 8 s (294 k-points, spin-polarised, light settings) on 4 vCPUs (Intel Xeon), summing to 30 s.", "r²SCAN relaxation (4 atoms, 384 k-points, 5 steps): 15 s on 4 vCPUs (AMD EPYC).", "r²SCAN relaxation (4 atoms, 1,960 k-points, 4 steps): 12 s on 16 vCPUs (AMD EPYC).", "r²SCAN single point with band energies (4 atoms, 400 k-points, bands at 175 k-points): 10 s on 4 vCPUs (Intel Xeon).", "r²SCAN single point with density of states (4 atoms, 1,600 k-points): 26 s on 4 vCPUs (AMD EPYC).", "r²SCAN+SOC single point with density of states (4 atoms, 1,600 k-points): 16 s on 16 vCPUs (AMD EPYC).", "Together these used 14 vCPU-minutes."]}}